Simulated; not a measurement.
{"formula": "Sr3Ti2O7", "space_group": "I4/mmm", "property": "barrier to an ion's migration", "of": {"ion": "O", "charge": -2, "mechanism": "vacancy", "path": "the easiest"}, "method": {"name": "HSE06 in a supercell, on paths from nudged elastic bands in the learned potential PET-MAD", "program": "The DFT code, with UPET 0.3.1 and ASE 3.30 for the paths", "known_error": "In our tests on 21 barriers of charged defects in insulators, nearly all of them vacancies, HSE06 missed the measured one by 0.16 eV on average and was too low in 17, where r²SCAN missed by 0.13 eV."}, "notes": ["The barrier is the least energy, above the lowest form of one isolated vacancy, at which the hops that were found join into an endless path. The energy to make the vacancy, its binding to other defects, and zero-point motion are left out.", "The supercell has 108 atoms and repeats every 11.7 Å, with the crystal's lattice held. The vacancy is made by removing O²⁻, against a uniform background charge, so no polaron goes with it. The lattice is r²SCAN's, and HSE06's own could give another barrier. The potential has no notion of charge, so its own energies may be those of another charge.", "The potential's own values come from structures that the learned potential PET-MAD relaxed and DFT didn't. The potential was trained on r²SCAN, and has no notion of charge.", "HSE06 samples the supercell's whole zone with one special k-point.", "An element's sites are numbered in the order in which the structure lists them.", "Fixed settings of the search for hops, unless a run says otherwise: BFGS relaxes the defect's forms to 0.015 eV/Å or for 150 steps, whichever comes first. A band starts with 5 to 9 images between its ends, and has springs of 1 eV/Å² and the improved tangent. FIRE moves it to 0.3 eV/Å or for 25 steps, and then, with its top image climbing and looser limits for the others, to 0.04 eV/Å or for 80 steps. A band that passes a resting place is split there. A top image that hasn't settled is then moved on its own, by BFGS. A hop is given up if its ends relax to other places, if over 0.12 eV/Å is left on its top image, or if an atom jumps over 2.2 Å between images. In a larger cell BFGS relaxes each form and saddle to 0.01 eV/Å or for 110 steps, with a saddle kept from moving along its band. Any band still running 120 minutes into the search is stopped, and so is any relaxation at 180 minutes.", "Fixed settings of DFT's correction of a hop: it takes up to 10 quasi-Newton steps, which start from the potential's force constants and move no atom over 0.2 Å. They end once the next is predicted to change the energy by under 0.02 eV, or 0.06 after the last that is allowed, and that change is added. A saddle whose first forces reach 0.15 eV/Å (rms) is also tested by a step off it, if any step is left. HSE06 takes its own such steps after the semilocal functional's, from that one's geometry and force constants wherever it has settled the cell.", "The remaining notes are on the crystal's structure and ground state.", "The gap in r²SCAN is typically 20 to 30% too narrow, by our tests."], "caution": "Some of these results are doubtful; see the notes after them.", "structure": {"cell": {"a": 3.903, "c": 20.343}, "sites": [["Sr", "2a", 0, 0, 0], ["Sr", "4e", 0, 0, 0.1843], ["Ti", "4e", 0, 0, 0.4024], ["O", "2b", 0, 0, 0.5], ["O", "4e", 0, 0, 0.3065], ["O", "8g", 0, 0.5, 0.0961]], "relaxed_in": "r²SCAN", "starting_structure": "a measured one from the Crystallography Open Database"}, "values": {"barrier_eV": 0.86, "path_crosses_the_crystal": "in the ab plane", "hops_calculated_in_DFT": [{"between": "O1 and O3", "length_Å": 2.76, "direction": "in the ac plane", "saddle_above_the_lowest_form_eV": 0.86}], "energy_above_the_lowest_form_eV": {"O1": 0.0, "O3": 0.64}, "neighbours_of_the_moving_ion": {"at_the_limiting_saddle": "1 Ti at 1.77 Å and 2 Sr at 2.41 Å", "nearest_other_atom_there": "O at 2.63 Å", "nearest_Ti_there_had_they_not_moved": "1.64 Å", "nearest_Ti_when_it_is_on_its_lattice_site": "2 at 1.95 Å"}, "by_the_learned_potential_alone": {"barrier_without_size_correction_eV": 0.99, "energies_along_the_limiting_hop_without_size_correction_eV": [0.0, 0.22, 0.71, 0.99, 0.91, 0.69, 0.58], "limiting_hop_bows_by_Å": 0.2}}, "ground_state": {"method": "r²SCAN", "program": "dft", "energy_above_hull_meV_per_atom": 0, "magnetic_order": "none"}, "notes_on_the_results": {"notes": ["As the potential relaxes it in this supercell, without DFT, the vacancy is lowest at O1. It is 0.58 eV higher at O3 and 0.79 eV higher at O2.", "The barrier isn't corrected for the strain between the defect and its periodic copies, which is often worth 0.1 eV. The potential's correction, from a cell of 216 atoms (13.1 Å), wasn't applied, since its energies, on structures that it relaxed and DFT didn't, shift there against each other by up to 0.12 eV, which for an anion's vacancy may come from a change of its charge in the potential, and not from strain.", "For comparison, r²SCAN by the DFT code puts the limiting saddle 0.94 eV above the same form of the vacancy, in the same supercell, where HSE06 has 0.86. The semilocal functional's forces were already small for the vacancy, which it left as the potential had relaxed it.", "On the vacancy as the potential had relaxed it, HSE06 found forces of 0.20 eV/Å (rms), and took 1 step, which moved atoms by up to 0.02 Å. On the saddle as r²SCAN had relaxed it, HSE06 found forces of 0.12 eV/Å (rms), and took 1 step, which moved atoms by up to 0.06 Å.", "In the supercell the potential has 0.99 eV for the saddle that limits its own easiest path, and on the same structures, with no atom moved, a second potential, PET-OMat, has 0.85 eV.", "The search follows a limited number of forms and hops, and can miss a lower path. Of 11 candidate hops, 8 were followed to a saddle."]}, "run_times": {"this_property": ["HSE06 single point, 7 runs: from 19 s (12 atoms, 49 k-points) to 5.8 min (107 atoms, 1 k-point, charged cell) on 16 vCPUs (AMD EPYC), summing to 30 min.", "r²SCAN single point, 5 runs: from 3 s (12 atoms, 49 k-points) to 73 s (107 atoms, 1 k-point, charged cell) on 4 vCPUs (AMD EPYC), summing to 4.6 min.", "The learned potential PET-MAD, relaxations and nudged elastic bands for a vacancy's hops (107 atoms, at least 8 paths, minima and saddles relaxed again with 215 atoms): 7.5 min on 16 vCPUs (AMD EPYC).", "The learned potential PET-MAD, finite-difference Hessian to precondition DFT's steps, 3 runs (107 atoms): 98 s to 1.9 min each on 4 vCPUs (Intel Xeon), summing to 5.4 min.", "Together these used 11 vCPU-hours."]}}